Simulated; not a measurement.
{"formula": "InAlTe2", "space_group": "I-42d", "property": "refractive index and optical absorption", "method": {"name": "r²SCAN+rVV10 by independent particles, moved to HSE06's gap, without excitons, local fields, phonons or spin–orbit coupling", "program": "dft", "known_error": "In our tests on 54 crystals with direct gaps over 1.2 eV, it missed the refractive index measured below the gap by 3% on average, while Abbe numbers were about a quarter too high, and absorption near the edge was often only half the measured."}, "notes": ["If p, d or f levels of Te form a band edge, spin–orbit coupling mixes them, which can shrink the spread between polarisations.", "The onsets share the error of HSE06's gap. In our tests on 150 semiconductors to which it gave 1 to 4 eV, HSE06 missed the measured gap by 0.3 eV on average, and was up to about 1 eV too narrow in ionic ones.", "Coordinates of k are in the reciprocal axes of the conventional cell.", "The remaining notes are on the crystal's structure and ground state.", "The gap in r²SCAN+rVV10 is typically 20 to 30% too narrow, by our tests."], "caution": "Some of these results are doubtful; see the notes after them.", "structure": {"cell": {"a": 7.775, "c": 8.699}, "sites": [["In", "4a", 0, 0, 0], ["Al", "4b", 0, 0, 0.5], ["Te", "8d", 0.322, 0.25, 0.125]], "relaxed_in": "r²SCAN+rVV10", "starting_structure": "a calculated one from the Alexandria database"}, "values": {"refractive_index_at_long_wavelengths": 3.2, "electronic_permittivity": 10.2, "refractive_index_at_589_nm": 4.16, "refractive_index_at_589_nm_by_polarisation": {"across c": 4.44, "along c": 3.55}, "birefringence_at_long_wavelengths": 0.541, "birefringence_at_589_nm": 0.889, "abbe_number": null, "onset_of_direct_absorption_at_1_per_μm_eV": 1.97, "onset_above_band_gap_eV": 0.34, "onset_of_direct_absorption_at_10_per_μm_eV": 2.38, "direct_absorption_at_589_nm_per_μm": 3.8, "efficiency_of_an_ideal_solar_cell_0.5_μm_thick_by_direct_absorption_percent": 18.5}, "ground_state": {"method": "r²SCAN+rVV10", "program": "dft", "energy_above_hull_meV_per_atom": 93, "magnetic_order": "none"}, "notes_on_the_results": {"notes": ["Every transition is moved up by 0.27 eV, which makes the least direct gap 1.94 eV, as in HSE06. The band gap in HSE06 is 1.64 eV, and without phonons nothing is absorbed between the two.", "The transition across r²SCAN+rVV10's least direct gap, at a point near k = (0.62, 0, 0), is allowed: its Kane energy 2|p|²/m is 1.40 eV, as a mean over polarisations (2.0 across c and 0.11 along c).", "Some polarisation reaches 1 per μm at 1.96 eV, and at 2.05 eV all of them do, a spread of 0.09 eV. By axis, it is first reached at 1.96 eV across c and 2.05 eV along c.", "Up to 9 eV, the mean ε₂, smoothed by 0.1 eV, has peaks of 18 at 2.7 eV, 17 at 3.7 eV and 15 at 4.4 eV.", "Light of 589 nm lies above the direct gap, so the index there is the real part of a complex one, which we haven't tested and which can change fast with the wavelength. The mean index rises by 1.0176 from 656 to 486 nm, for an Abbe number of 3.1, which doesn't count, since the crystal absorbs at or near those wavelengths.", "Sunlight (AM1.5G) offers 24.4 mA/cm² above the band gap of 1.64 eV, of which a film 500 nm thick on a mirror, with no reflection at its front, absorbs 15.1 by direct transitions. With only the radiative loss of a perfect absorber with that gap, a film's efficiency would be 18.5%. With so indirect a gap a real film also absorbs with a phonon's help, as silicon does, and could be far more efficient.", "Spin–orbit coupling, which is left out, narrows the least direct gap by 0.11 eV, and may move the onsets by as much.", "The remaining notes are on the crystal's structure and ground state.", "The crystal lies 93 meV per atom above another structure of this formula, one from Alexandria in space group I4/mcm."]}, "run_times": {"this_property": ["HSE06 single point with band energies (8 atoms, 75 k-points, bands at 9 k-points): 48 s on 16 vCPUs (Intel Xeon).", "r²SCAN+rVV10 single point with independent-particle optics (8 atoms, 4×4×4 k-mesh, 94 bands, k·p interpolation between the k-points): 58 s on 4 vCPUs (Intel Xeon).", "r²SCAN+rVV10 single point with independent-particle optics (8 atoms, 4×4×4 k-mesh, 1 k-point for the optics, 17 empty bands): 27 s on 4 vCPUs (Intel Xeon).", "Together these used 18 vCPU-minutes."]}}